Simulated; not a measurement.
{"material": "amorphous Sn₀.₉Si₀.₁O₂ on InGaAs₂", "family": "amorphous insulators on silicon, germanium and other cubic channels", "design": {"channel": "InGaAs2", "host": "Sn", "guest": "Si", "share": 0.1, "nitrogen": 0}, "what": "one cell of amorphous Sn₀.₉Si₀.₁O₂", "formula": "Sn33O74Si4", "method": "Quenched from the melt with the learned potential PET-MAD, which also gave the vibrations, and relaxed with its cell in r²SCAN (our DFT code). The gap with vibrations is from one snapshot, so its difference from the gap at rest is noisy. A gap is at Γ. It passes over one filled level for every 20 anions, and up to as many empty ones that are spread over fewer than ten atoms. The optical permittivity is from r²SCAN in VASP.", "check_against_measurements": {"summary": "This method failed its check, against internal photoemission from one group on 12 channels and photoemission from seven groups on silicon. Between channels, a change in the insulator's conduction edge over the channel's valence edge was 0.68 eV off (root mean square), where 0.5 was allowed and predicting no change gives 0.70. A change of insulator was 0.69 eV off for electrons, against 0.64, and 0.87 for holes, against 0.92. Without silica, both were about twice as far off as predicting no change. Against internal photoemission, the conduction edges of insulators other than silica lay 0.5 eV too low on silicon, on average, and 0.5 eV too high on germanium. Barriers for holes were 0.7 eV too high on average, and Al₂O₃'s and HfO₂'s on silicon 0.9 to 2.3 eV too high. Nine of the alloy channels weren't compared, SiGe among them. The channel's gap, which the barrier for electrons subtracts, is unchecked, as are the density, the permittivity and the bonds.", "properties": {}}, "caveats": ["By our own rule, a cell is partly crystallised if its cations' strongest Bragg peak is over half a perfect crystal's. Glassy ones have 0.15 to 0.4 of it, and some lie between.", "The hybrid's gaps of these glasses can miss those of real films by about 2 eV either way. Silica's is 9.9 eV against a measured 8.9 (Afanas'ev and Stesmans, 2000)."], "quench_ps": 14.4, "partly_crystallised": false, "density_g_cm3": 5.308, "optical_permittivity_zz": 3.658, "gap_ev": {"r2scan": 1.673, "hse06": 2.649, "dielectric_dependent_pbe0": 3.599, "dielectric_dependent_pbe0_with_vibrations": 3.226}, "cations": {"Si": {"anions_around": 4.0, "median_bond_angstrom": 1.623}, "Sn": {"anions_around": 5.455, "median_bond_angstrom": 2.057}}, "largest_force_left_ev_angstrom": 0.029, "structure_from_learned_potential": {"lattice_angstrom": [[11.809, 0.0, 0.0], [0.0, 11.809, 0.0], [0.0, 0.0, 11.809]], "sites_fractional": [["Sn", 0.719, 0.3047, 0.1007], ["O", 0.9882, 0.6389, 0.9432], ["O", 0.1726, 0.7053, 0.5635], ["Sn", 0.3908, 0.5387, 0.3742], ["Sn", 0.4635, 0.7804, 0.7922], ["Sn", 0.4554, 0.4058, 0.1666], ["O", 0.7588, 0.547, 0.6943], ["Sn", 0.1927, 0.2863, 0.2062], ["Sn", 0.9273, 0.1677, 0.149], ["O", 0.8125, 0.2646, 0.2524], ["Sn", 0.7568, 0.7064, 0.7715], ["O", 0.6114, 0.8188, 0.1759], ["O", 0.1346, 0.765, 0.7894], ["Sn", 0.2921, 0.2794, 0.9625], ["Sn", 0.6915, 0.0903, 0.9264], ["Sn", 0.5505, 0.783, 0.4931], ["O", 0.8221, 0.6638, 0.1585], ["O", 0.9437, 0.4211, 0.7864], ["Sn", 0.2132, 0.7519, 0.2086], ["O", 0.7697, 0.8529, 0.686], ["O", 0.2427, 0.888, 0.3044], ["O", 0.5897, 0.6703, 0.7392], ["O", 0.9775, 0.4986, 0.1351], ["Sn", 0.11, 0.3823, 0.7615], ["O", 0.0575, 0.707, 0.2976], ["O", 0.3032, 0.4068, 0.2482], ["Si", 0.2934, 0.9756, 0.9121], ["O", 0.8288, 0.8272, 0.3406], ["O", 0.2593, 0.3007, 0.7957], ["O", 0.0611, 0.8349, 0.1234], ["O", 0.1668, 0.9285, 0.9495], ["O", 0.6483, 0.0549, 0.3129], ["O", 0.0447, 0.0966, 0.058], ["O", 0.0943, 0.5099, 0.6423], ["Sn", 0.5333, 0.2937, 0.4946], ["Sn", 0.0886, 0.5225, 0.0108], ["O", 0.964, 0.8798, 0.5546], ["O", 0.1786, 0.6566, 0.0614], ["O", 0.1585, 0.3697, 0.0383], ["O", 0.5702, 0.2871, 0.1686], ["Sn", 0.1064, 0.6186, 0.4363], ["O", 0.304, 0.0649, 0.6383], ["O", 0.7649, 0.1229, 0.0906], ["O", 0.921, 0.6929, 0.7199], ["Sn", 0.9349, 0.3665, 0.359], ["Sn", 0.6061, 0.5545, 0.6112], ["O", 0.6195, 0.0299, 0.7905], ["O", 0.8198, 0.8713, 0.0985], ["O", 0.8818, 0.4077, 0.5348], ["O", 0.3873, 0.0018, 0.0029], ["Si", 0.371, 0.9267, 0.3332], ["O", 0.5701, 0.3952, 0.6219], ["O", 0.3676, 0.6517, 0.7427], ["Si", 0.3901, 0.0999, 0.54], ["O", 0.8479, 0.4971, 0.3062], ["O", 0.5173, 0.865, 0.6438], ["Sn", 0.6539, 0.9883, 0.6334], ["O", 0.295, 0.4775, 0.5046], ["O", 0.6171, 0.9841, 0.0363], ["O", 0.8785, 0.0411, 0.2606], ["O", 0.3467, 0.7752, 0.1107], ["O", 0.1346, 0.2752, 0.6163], ["O", 0.7557, 0.6631, 0.9284], ["Sn", 0.4681, 0.8852, 0.0888], ["O", 0.9179, 0.2157, 0.4458], ["O", 0.4923, 0.396, 0.3716], ["O", 0.6946, 0.2653, 0.4555], ["O", 0.2846, 0.1931, 0.1053], ["O", 0.6929, 0.6801, 0.518], ["Sn", 0.007, 0.8488, 0.7099], ["Sn", 0.8713, 0.2772, 0.8643], ["Sn", 0.7819, 0.1264, 0.3778], ["Sn", 0.1869, 0.1454, 0.7223], ["O", 0.5282, 0.1135, 0.5666], ["O", 0.7699, 0.2623, 0.7333], ["Sn", 0.8305, 0.7895, 0.5035], ["Sn", 0.2073, 0.6331, 0.712], ["O", 0.4447, 0.9744, 0.2299], ["Sn", 0.0834, 0.775, 0.9614], ["O", 0.4123, 0.3862, 0.0038], ["Sn", 0.2174, 0.3351, 0.4757], ["O", 0.9386, 0.6384, 0.4993], ["O", 0.2552, 0.1061, 0.8747], ["O", 0.6783, 0.8972, 0.4875], ["Sn", 0.6996, 0.7477, 0.0534], ["O", 0.0452, 0.2249, 0.8257], ["O", 0.7439, 0.4708, 0.1038], ["Sn", 0.9293, 0.7905, 0.2165], ["O", 0.4863, 0.6198, 0.5032], ["O", 0.5409, 0.7867, 0.9504], ["O", 0.8595, 0.0995, 0.8767], ["O", 0.1977, 0.2203, 0.362], ["O", 0.3414, 0.8917, 0.8158], ["O", 0.4338, 0.8126, 0.3843], ["O", 0.8907, 0.2988, 0.031], ["Sn", 0.8144, 0.2576, 0.5801], ["O", 0.2522, 0.6333, 0.3353], ["O", 0.472, 0.562, 0.2257], ["O", 0.072, 0.016, 0.7414], ["Sn", 0.0194, 0.0371, 0.9068], ["Sn", 0.921, 0.5363, 0.6404], ["Si", 0.8492, 0.5269, 0.1712], ["O", 0.3701, 0.2389, 0.5176], ["O", 0.7772, 0.0863, 0.5561], ["O", 0.1733, 0.5164, 0.8486], ["O", 0.0255, 0.2825, 0.2317], ["O", 0.0845, 0.4437, 0.4071], ["O", 0.6912, 0.2613, 0.9339], ["O", 0.9593, 0.8767, 0.8768], ["O", 0.37, 0.0227, 0.4323], ["Sn", 0.7127, 0.9771, 0.1825]]}, "structure_after_r2scan": {"lattice_angstrom": [[11.793, -0.016, 0.061], [-0.016, 11.798, 0.104], [0.061, 0.104, 11.725]], "sites_fractional": [["Sn", 0.7178, 0.3045, 0.1005], ["O", 0.9872, 0.6376, 0.9454], ["O", 0.1727, 0.7088, 0.5618], ["Sn", 0.3947, 0.5475, 0.3779], ["Sn", 0.4633, 0.7794, 0.7951], ["Sn", 0.4539, 0.4052, 0.1729], ["O", 0.7581, 0.5464, 0.6953], ["Sn", 0.1927, 0.2747, 0.2082], ["Sn", 0.9258, 0.1675, 0.1474], ["O", 0.8116, 0.2642, 0.2505], ["Sn", 0.7577, 0.704, 0.7734], ["O", 0.6088, 0.8166, 0.1801], ["O", 0.1358, 0.7653, 0.7878], ["Sn", 0.291, 0.2791, 0.9627], ["Sn", 0.6919, 0.0906, 0.9274], ["Sn", 0.5501, 0.7861, 0.4937], ["O", 0.8192, 0.6635, 0.1615], ["O", 0.9451, 0.422, 0.7863], ["Sn", 0.2114, 0.7531, 0.2071], ["O", 0.7674, 0.85, 0.6839], ["O", 0.2425, 0.8862, 0.3053], ["O", 0.5895, 0.6687, 0.7436], ["O", 0.9748, 0.497, 0.1408], ["Sn", 0.1118, 0.3837, 0.7588], ["O", 0.0561, 0.7076, 0.2979], ["O", 0.304, 0.3901, 0.2609], ["Si", 0.2939, 0.9756, 0.9103], ["O", 0.8274, 0.8287, 0.34], ["O", 0.2612, 0.3041, 0.7956], ["O", 0.0593, 0.8358, 0.1211], ["O", 0.1664, 0.9282, 0.9479], ["O", 0.6467, 0.0585, 0.3134], ["O", 0.0413, 0.0951, 0.0548], ["O", 0.0957, 0.5124, 0.6393], ["Sn", 0.5372, 0.2995, 0.4949], ["Sn", 0.0865, 0.5204, 0.0135], ["O", 0.9636, 0.8806, 0.552], ["O", 0.1765, 0.6542, 0.0636], ["O", 0.1592, 0.3685, 0.0407], ["O", 0.5696, 0.2879, 0.1734], ["Sn", 0.1063, 0.6188, 0.4373], ["O", 0.3073, 0.0715, 0.6378], ["O", 0.7638, 0.1223, 0.0909], ["O", 0.9219, 0.6921, 0.7202], ["Sn", 0.9379, 0.3674, 0.3565], ["Sn", 0.6055, 0.5566, 0.6142], ["O", 0.6233, 0.0273, 0.7923], ["O", 0.8177, 0.8724, 0.0981], ["O", 0.8883, 0.4057, 0.5365], ["O", 0.3903, 0.004, 0.9975], ["Si", 0.3708, 0.9247, 0.3333], ["O", 0.5668, 0.3978, 0.6249], ["O", 0.3673, 0.6516, 0.7457], ["Si", 0.3946, 0.1004, 0.5366], ["O", 0.841, 0.4937, 0.3101], ["O", 0.5163, 0.8651, 0.6444], ["Sn", 0.6529, 0.9884, 0.6331], ["O", 0.2977, 0.4764, 0.5056], ["O", 0.6168, 0.9839, 0.0391], ["O", 0.8783, 0.0404, 0.2621], ["O", 0.3412, 0.7813, 0.1035], ["O", 0.1398, 0.2791, 0.6136], ["O", 0.7571, 0.6647, 0.9327], ["Sn", 0.4677, 0.8875, 0.0885], ["O", 0.9203, 0.2148, 0.4426], ["O", 0.5025, 0.4098, 0.3742], ["O", 0.6977, 0.2675, 0.4582], ["O", 0.2797, 0.1841, 0.1023], ["O", 0.6913, 0.6803, 0.5156], ["Sn", 0.0094, 0.8487, 0.7071], ["Sn", 0.8724, 0.2772, 0.8628], ["Sn", 0.7816, 0.1278, 0.3775], ["Sn", 0.1882, 0.1484, 0.7203], ["O", 0.5311, 0.1137, 0.5672], ["O", 0.7711, 0.2637, 0.7324], ["Sn", 0.8291, 0.7908, 0.5046], ["Sn", 0.2082, 0.6339, 0.7108], ["O", 0.4437, 0.9762, 0.2288], ["Sn", 0.0835, 0.7732, 0.9603], ["O", 0.4108, 0.3833, 0.0096], ["Sn", 0.2219, 0.3361, 0.4665], ["O", 0.9377, 0.6394, 0.4988], ["O", 0.2551, 0.1063, 0.8723], ["O", 0.6774, 0.9001, 0.4855], ["Sn", 0.6973, 0.7495, 0.0554], ["O", 0.0454, 0.2254, 0.8229], ["O", 0.7414, 0.471, 0.1047], ["Sn", 0.9276, 0.789, 0.2159], ["O", 0.4834, 0.6239, 0.509], ["O", 0.5419, 0.7874, 0.9515], ["O", 0.8597, 0.0992, 0.8765], ["O", 0.1893, 0.2117, 0.3677], ["O", 0.3415, 0.8911, 0.8146], ["O", 0.4352, 0.8089, 0.381], ["O", 0.8909, 0.3008, 0.0286], ["Sn", 0.8207, 0.2545, 0.5796], ["O", 0.252, 0.6332, 0.3344], ["O", 0.4614, 0.5652, 0.2197], ["O", 0.0733, 0.0177, 0.7369], ["Sn", 0.0195, 0.0354, 0.9037], ["Sn", 0.9207, 0.5358, 0.6406], ["Si", 0.8451, 0.5263, 0.1743], ["O", 0.3763, 0.2383, 0.5035], ["O", 0.7801, 0.0844, 0.5571], ["O", 0.1718, 0.5163, 0.8482], ["O", 0.0256, 0.2793, 0.2299], ["O", 0.0869, 0.4451, 0.402], ["O", 0.6892, 0.2616, 0.9336], ["O", 0.9588, 0.8756, 0.8747], ["O", 0.3741, 0.0166, 0.4349], ["Sn", 0.7116, 0.9756, 0.1866]]}, "run_times": ["r²SCAN and HSE06 on the channel's crystal in our DFT code (8 atoms): 279 s on 16 vCPUs (AMD EPYC).", "melt, quench and vibrations of the glass with PET-MAD, 6 runs (111 atoms): 1,186 to 2,713 s each on 4 vCPUs (AMD EPYC, Intel Xeon).", "r²SCAN relaxation of the glass in our DFT code, 6 runs (111 atoms): 157 to 743 s each on 16 vCPUs (AMD EPYC, Intel Xeon).", "levels of the glass in our DFT code, once with HSE06 and twice with dielectric-dependent PBE0, 6 runs (111 atoms): 330 to 728 s each on 16 vCPUs (AMD EPYC, Intel Xeon).", "melt and quench of the insulator on the channel with PET-MAD, 10 runs (250 atoms): 795 to 1,594 s each on 16 vCPUs (AMD EPYC, Intel Xeon).", "r²SCAN relaxation of the stack in our DFT code, 10 runs (250 atoms): 312 to 698 s each on 16 vCPUs (AMD EPYC, Intel Xeon)."]}